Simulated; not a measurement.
{"formula": "AmO2(IO3)2", "space_group": "P2_1/c", "property": "refractive index and optical absorption", "method": {"name": "r²SCAN+rVV10 by independent particles, moved to HSE06's gap, without excitons, local fields, phonons or spin–orbit coupling", "program": "dft", "known_error": "We have no test on magnets, and in our tests on 54 other crystals with direct gaps over 1.2 eV, it missed the refractive index measured below the gap by 3% on average."}, "notes": ["Spin–orbit coupling, which is left out, splits a partly filled f shell, and may change the gap and this spectrum markedly.", "The onsets share the error of HSE06's gap. We have no test on such magnets, and in our tests on four magnetic dioxides of actinides HSE06 missed the measured gap by 0.3 eV on average.", "The remaining notes are on the crystal's structure and ground state.", "Nearly all the compounds of Am from which the hull is built are copies of like elements' compounds, so a missing competing phase is likelier than usual.", "A partly filled 5f shell has several states in r²SCAN, and a calculation can end in one that is up to 0.1 eV per atom above the lowest, with another gap and another ranking of the magnetic orders. In our tests against measurement, r²SCAN bound trivalent americium too weakly, by about 0.8 eV for each Am atom, and tetravalent by 0.4. So it can make americium divalent where it really isn't.", "The ground state's moments on americium are the spins alone, without the orbital moments that spin–orbit coupling brings. In trivalent americium, the usual kind, the orbital moment cancels the spin, so americium may really have no moment.", "r²SCAN puts the filled 5f levels of americium too high and the empty ones too low, so the real gap may be much wider than r²SCAN's, as it was by 1.5 to 2 eV in our tests of three dioxides.", "With spin–orbit coupling a gap in r²SCAN+rVV10 is usually too narrow, so it needn't be nearer the real one than the gap without.", "r²SCAN+rVV10 can choose the wrong magnetic order, or give one to a crystal that really has none."], "caution": "The crystal's structure or ground state is in some doubt; see the notes after the results.", "values": {"refractive_index_at_long_wavelengths": 2.09, "electronic_permittivity": 4.38, "refractive_index_at_589_nm": 2.18, "refractive_index_at_589_nm_by_polarisation": {"at 56° from a": 2.06, "at 28° from c": 2.23, "along b": 2.25}, "birefringence_at_long_wavelengths": 0.145, "birefringence_at_589_nm": 0.181, "abbe_number": 15, "onset_of_direct_absorption_at_1_per_μm_eV": 3.06, "onset_above_band_gap_eV": 0.1, "onset_of_direct_absorption_at_10_per_μm_eV": 3.54, "direct_absorption_at_589_nm_per_μm": 0, "efficiency_of_an_ideal_solar_cell_0.5_μm_thick_by_direct_absorption_percent": 4.0}, "structure": {"cell": {"a": 4.2, "b": 17.04, "c": 5.418, "beta": 117.98}, "sites": [["Am", "2a", 0, 0, 0], ["I", "4e", 0.4256, 0.1632, 0.759], ["O", "4e", 0.1423, 0.6327, 0.7206], ["O", "4e", 0.1872, 0.045, 0.3247], ["O", "4e", 0.44, 0.0653, 0.9125], ["O", "4e", 0.4047, 0.7185, 0.4216]], "relaxed_in": "r²SCAN+rVV10", "starting_structure": "a guess, made by putting other elements into another crystal's structure, with its cell estimated from like compounds, by learned potentials and a fit to DFT's volumes"}, "ground_state": {"method": "r²SCAN+rVV10", "program": "dft", "energy_above_hull_meV_per_atom": 16, "magnetic_order": "antiferromagnetic"}, "notes_on_the_results": {"notes": ["Every transition is moved up by 1.09 eV, which makes the least direct gap 2.99 eV, as in HSE06. The band gap in HSE06 is 2.96 eV, and without phonons nothing is absorbed between the two.", "The transition across r²SCAN+rVV10's least direct gap is weak: its Kane energy 2|p|²/m is 0.03 eV, as a mean over polarisations. The first transition at that point whose mean Kane energy is 1 eV or more lies 2.43 eV higher.", "The polarisations' onsets lie close together: their spread, from where one reaches 1 per μm to where all do, is 0.05 eV.", "Up to 10 eV, the mean ε₂, smoothed by 0.1 eV, has peaks of 1.2 at 3.6 eV, 2.0 at 5.0 eV, 7.1 at 6.2 eV and 3.8 at 8.9 eV.", "Sunlight (AM1.5G) offers 2.1 mA/cm² above the band gap of 2.96 eV, of which a film 500 nm thick on a mirror, with no reflection at its front, absorbs 1.6. With only the radiative loss of a perfect absorber with that gap, a film's efficiency would be 4.0%.", "In a magnet one shift for all transitions is crude, and those within an ion's own shell, which colour many such crystals, are missing. Local fields, which are strong in a molecule or a molecular ion, would lower the index most along its bonds, and can halve the birefringence. With Am, spin–orbit coupling could lower the edge by anything from almost nothing to about 1.2 eV, and no value from this spectrum is corrected for that. If p, d or f levels of Am and I form a band edge, spin–orbit coupling mixes them, which can brighten a weak or forbidden transition, though not one that parity forbids. r²SCAN+rVV10 misplaces the f levels of Am, so the transitions from or to them are unreliable.", "The remaining notes are on the crystal's structure and ground state.", "The ground state's band edges weren't searched for again with spin–orbit coupling, so its gap with that may be too wide."]}, "run_times": {"this_property": ["HSE06 single point with band energies (44 atoms, 12 k-points, bands at 7 k-points, spin-polarised): 14 min on 32 vCPUs (Intel Xeon).", "PBEsol+U single point, 2 runs (44 atoms, 6 k-points, spin-polarised): 20 to 25 s each on 4 vCPUs (AMD EPYC).", "PBEsol+U search for the lowest filling of the orbitals (44 atoms, 6 k-points, spin-polarised, light settings): 25 s on 4 vCPUs (AMD EPYC).", "HSE06 single point (44 atoms, 12 k-points, spin-polarised): 5.3 min on 32 vCPUs (AMD EPYC).", "r²SCAN+rVV10 single point with independent-particle optics, 2 runs (44 atoms, 72 k-points, spin-polarised): 2.4 min (1 k-point for the optics, 112 empty bands) and 58 min (189 empty bands, k·p interpolation between the k-points) on 16 vCPUs (AMD EPYC).", "Together these used 27 vCPU-hours."]}}